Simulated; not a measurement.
{"material": "amorphous Ge₂₃Sb₁₁Se₄₂S₂₄", "nominal_atomic_percent": {"Ge": 23.0, "S": 24.0, "Sb": 11.0, "Se": 42.0}, "how_its_cells_were_made": "A learned potential (a NEP) cooled 6 melts of about 99 atoms (starting temperature 1200 K) at 0.7 K/ps, under 0.3 GPa, and another, PET-MAD, annealed them. VASP, in r²SCAN+rVV10 without spin, then relaxed each glass's atoms and volume at 0 K. The melts were cooled under a load, which was chosen to bring six trial glasses near their measured densities. So fast a quench leaves more disorder than a real glass has, and the composition may really crystallise or unmix.", "cell": "Number 5 of 6. One cell's values scatter about the glass's.", "atoms_in_the_cell": {"Ge": 23, "S": 24, "Sb": 10, "Se": 42}, "structure": {"method": "A learned potential's quench, last relaxed in r²SCAN+rVV10 by our DFT code.", "cubic_cell_side_angstrom": 14.455, "positions_angstrom": {"Ge": [[7.09, 11.81, 12.3], [14.06, 8.65, 14.37], [3.07, 7.27, 5.25], [8.85, 10.01, 3.52], [3.73, 4.15, 12.92], [9.43, 10.35, 6.95], [13.17, 14.26, 11.67], [12.05, 6.32, 12.15], [8.64, 3.17, 6.6], [5.84, 8.1, 3.21], [13.56, 5.19, 8.7], [2.4, 0.59, 6.22], [8.22, 1.11, 8.72], [7.25, 12.04, 0.87], [1.01, 11.31, 1.37], [9.93, 3.91, 14.05], [2.26, 4.07, 6.84], [7.17, 3.63, 12.59], [12.59, 3.43, 2.27], [5.26, 1.23, 14.23], [12.05, 4.12, 5.69], [3.04, 9.02, 7.73], [5.43, 2.04, 6.6]], "S": [[11.42, 5.61, 14.23], [8.33, 7.58, 8.71], [12.22, 13.02, 6.39], [7.96, 11.96, 7.57], [13.16, 1.49, 13.07], [1.02, 2.37, 6.12], [4.25, 3.11, 0.4], [0.25, 3.33, 1.57], [6.93, 2.94, 5.2], [1.35, 5.33, 8.48], [3.06, 11.53, 2.22], [1.45, 8.52, 6.21], [9.33, 3.64, 11.9], [4.23, 1.0, 5.03], [12.6, 3.41, 7.72], [6.11, 13.32, 2.38], [9.85, 8.03, 3.57], [11.78, 12.54, 12.02], [0.89, 13.79, 11.69], [1.23, 10.14, 13.93], [6.52, 6.34, 4.39], [13.82, 7.71, 12.35], [10.11, 11.17, 4.97], [14.4, 11.88, 8.77]], "Sb": [[2.88, 13.93, 1.91], [6.69, 10.58, 9.13], [10.54, 12.76, 9.86], [2.52, 11.84, 9.5], [13.33, 10.9, 6.61], [8.37, 6.22, 2.76], [0.36, 5.17, 14.22], [1.21, 1.21, 13.31], [10.31, 6.08, 9.09], [14.01, 14.18, 7.75]], "Se": [[6.15, 1.56, 12.08], [5.6, 5.19, 11.79], [2.24, 9.12, 9.89], [8.08, 13.47, 13.64], [5.95, 10.58, 13.97], [6.56, 10.2, 4.1], [2.79, 6.0, 14.01], [0.4, 13.59, 1.11], [12.52, 7.23, 8.17], [2.26, 2.92, 11.53], [11.89, 5.65, 2.8], [7.83, 3.49, 8.81], [10.8, 2.32, 1.13], [9.76, 1.09, 6.87], [6.09, 0.31, 8.08], [3.84, 13.86, 13.86], [5.58, 12.47, 10.56], [13.76, 10.32, 2.74], [1.15, 11.53, 5.19], [8.93, 0.23, 10.74], [12.33, 9.92, 0.88], [12.31, 2.21, 4.32], [4.29, 3.62, 7.96], [6.7, 0.88, 1.71], [0.97, 13.83, 4.71], [3.98, 11.22, 7.42], [7.69, 3.98, 0.43], [11.12, 10.02, 8.5], [10.23, 7.46, 11.29], [2.56, 0.1, 8.49], [9.82, 5.04, 5.8], [13.18, 5.95, 4.73], [6.91, 7.66, 1.16], [12.32, 0.63, 9.59], [2.49, 5.09, 4.7], [0.31, 7.09, 1.51], [8.74, 10.66, 11.02], [8.21, 8.3, 6.65], [3.5, 8.24, 3.12], [9.33, 11.16, 1.52], [12.93, 4.46, 10.94], [4.65, 7.44, 7.01]]}}, "density": {"method": "The volume that VASP's r²SCAN+rVV10 gave after the learned potential's quench.", "known_error": "It was about 4% under the measured density in 32 chalcogenide glasses and films.", "g_per_cm3": 3.83}, "thermal_conductivity": {"method": "Calculated by the harmonic theory of Allen and Feldman, in r²SCAN+rVV10 without spin, by our plane-wave PAW DFT code. That relaxed the cell's atoms again at its volume, to 0.003 eV/Å, and found its force constants by perturbation theory, at 300 eV and Γ. They were interpolated to 4×4×4 wavevectors, with the long-ranged forces of the Born charges. A mode's diffusivity sums its couplings to the others by the heat flux, and we gave that sum's delta function a Gaussian's standard deviation of 0.47 meV, which is four spacings of the lower half of the modes. The modes have Bose–Einstein statistics, and the structure is frozen at every temperature. Anharmonicity, the long free paths of sound waves, any electrons' heat and a film's interfaces are left out.", "known_error": "It usually reads low, and it failed its check on changes. For about 35 chalcogenide glasses and films at room temperature, it gave a median of about 0.75 of the measured value, and 0.6 to 1.15 for eight in ten. Most bulk selenides read about 0.7, as did Ge₂Sb₂Te₅, the best-measured film, while one laboratory's films and two Te-rich glasses mostly read high. It followed the changes among bulk Ge–Ga–Se glasses, but among like tellurides it did worse than assuming none. Other temperatures are unchecked, and many such glasses soften or crystallise below 600 K.", "at_300_k_w_per_m_k": 0.152, "along_x_y_and_z_at_300_k_w_per_m_k": [0.186, 0.141, 0.13], "by_temperature_w_per_m_k": {"100 K": 0.133, "150 K": 0.143, "200 K": 0.148, "250 K": 0.151, "300 K": 0.152, "400 K": 0.154, "500 K": 0.155, "600 K": 0.155}}, "dielectric_response": {"method": "Perturbation theory in r²SCAN+rVV10 by our DFT code, on one shifted k-point, with the ions' part from the harmonic modes at Γ. One soft mode can dominate that part in a cell.", "known_error": "These weren't checked against measurements, and defect levels in a quenched cell's gap can inflate them. In 99 chalcogenide cells the electronic constant was a median 6% above that of a method in VASP, and the static one 9%.", "electronic_dielectric_constant": 6.13, "static_dielectric_constant": 11.4, "mean_born_charges_e": {"Ge": 2.53, "S": -1.56, "Sb": 3.02, "Se": -1.21}}, "run_times": ["r²SCAN+rVV10 relaxation, perturbation theory with a field and Allen–Feldman sums in our DFT code (99 atoms): 930 s on 16 vCPUs (AMD EPYC)."]}